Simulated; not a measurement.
{"what": "Modifying a surface, as before an etch: added HF, on a rearranged form of hydroxylated tetragonal SrTiO₃(001), SrO-ended, with OH that bridge two Sr and lattice OH", "coverage": "1 HF molecule in the cell, which is 0.8 per nm², or 1/4 for each (1×1) cell of the unreconstructed face (a tetragonal cell, with twice the cubic one's area)", "series": "The coverage changes, through 1, 2, 4, 6 and 8 in the cell.", "method": "Plane-wave PAW DFT in our DFT code, with a smooth cutoff centred on 570 eV, a Γ-centred 2×2 mesh, a dipole correction, and Gaussian smearing of 0.02 eV, extrapolated to zero. Slabs and gases were relaxed in r²SCAN+rVV10. RPBE, rev-vdW-DF2 and HSE06 are single points on the r²SCAN+rVV10 structures and lattice, and of those only rev-vdW-DF2 has dispersion. The cell keeps the untreated lattice, so a modified layer can be strained. Energies have no zero-point, thermal or spin–orbit terms, and none is a barrier. Each slab's energy had a search for lower electronic states, spin-polarised ones included (a lighter one in HSE06). Each gas is the lowest of a few shapes, in each functional's own lowest spin, which needn't be the measured ground state.", "starting_surface": "Sr₂₄Ti₁₆H₁₆O₆₄, over 121.1 Å². The slab was cut from the bulk crystal, with 5 planes, of which the lowest 2 are held. Water was split on it, at places that were sought with the learned potential PET-MAD and ranked in r²SCAN+rVV10. Its back has the same ending, which is held too. This slab is the plain cut of the crystal's low-temperature form, and leaves out any reconstruction of the real face. Its octahedra have turned to tilt mainly about an axis in the plane, unlike the bare slab's. Its indices are the cubic cell's. All that, and any count in its name, describes the surface as it was first made. A further search with nothing added, on learned potentials and then in DFT, found a rearranged form, which is the start here. Its energy against the first, in eV a cell, is -0.54 in r²SCAN+rVV10, -0.67 in RPBE and -0.52 in rev-vdW-DF2. Back bonds broken: none. New ones: none. A real surface needn't have this form.", "search": "Basin hopping with short anneals, on the learned potentials PET-MAD-XS and PET-MAD-S (1.6), which have no spin, tried 4,350 structures, with the added atoms on the surface, in its bonds and beneath it. The lowest from a search that began on the surface as it was first made was a start and a candidate too. The lowest structures with other added elements were also tried here, first on a learned potential. The surface's own atoms could move, but none was added or lost. A structure didn't count if a molecule had come off (but for a hydride that hydrogen bonds hold), if two like added atoms had bonded, if one lay among the held atoms, or if it stood over 6 Å above the starting top. DFT calculated 18 of them and relaxed 16, with PET-MAD-S choosing the optimiser's steps. The lowest in this cell needn't be the real surface's form, nor one that it can reach.", "known_errors": "This surface's values haven't been checked against measurements. On elemental metals, r²SCAN+rVV10 overbound 14 measured adatoms by a mean 12% of their bonds (0.41 eV), and RPBE erred by 5%. Against nine measured enthalpies of reactions among main-group gases, the bare electronic energies were off by a mean 2% (0.16 eV) in r²SCAN+rVV10, 8% in RPBE, 5% in rev-vdW-DF2 and 2% in HSE06. Against four of tungsten's fluorides, which also lack spin–orbit coupling, r²SCAN+rVV10 overbound by a mean 7% (0.9 eV). Removal energies haven't been checked against measurements, and aren't etch rates. They can jump by several eV between coverages, with how well the hole heals. Of about 1,600 whose remaining atoms another calculation also reached, a fifth were over 10% lower with the rest in its lowest known form. RPBE's removal energies can be far below the others'. In one test each on Si, TiN and HfO₂, relaxing the slabs in RPBE at its own volume raised them by 1, 5 and 19% (up to 0.65 eV), which closed under a fifth of that difference. A second search, twice as hard and from another seed, ended over 0.05 eV a cell above or below the first in 3 of 78 plain overlayers, and in 33 of 76 rebuilt layers. Those 33 differed by a median 3% of the mean reaction energy (0.04 eV), and four by over 10%. On the same structures and one k-point, VASP differed from our DFT code by a mean 0.7% in both 173 reaction energies (0.01 eV) and 100 removal energies (0.03 eV). Lower structures can still have been missed. A rebuilt layer's shift of levels depends on the structure that its search ended in, which all the methods share. In 76 such layers a second search moved it by a mean 22% (0.24 eV) in r²SCAN+rVV10, and by up to 2 eV, with a change of sign. It moved 78 plain overlayers' shifts by a mean 4%, and seven of those by 0.05 to 0.5 eV.", "lowest_structure_in_r²SCAN+rVV10": "Back bonds broken in the cell: 1 (1 of them to the starting surface's bridging OH, NHₓ or F). Added atoms that lie beneath a neighbour, other than H on N, O or a halogen: 0. Still whole: 0 of the 1 HF. New bonds among the surface's own atoms: 1 Sr–O. Formed, and still on the surface: 1 H₂O (1 bonded to an atom of the surface).", "reaction_energies_eV (negative is downhill)": [{"reaction": "HF(g) → HF(surface, split or whole)", "mean_from_the_starting_surface": {"r²SCAN+rVV10": -1.78, "RPBE": -1.32, "rev-vdW-DF2": -1.62, "HSE06": -1.53}, "methods_on_its_sign": "they agree"}], "taking_off_an_atom": {"about": "The energy to take one atom of the surface into the gas, alone or with ligands from within 5 Å. PET-MAD-S ranked up to 12 unlike atoms that have enough within that reach, mostly with only their own and the nearest others, and DFT relaxed what the easiest of those left behind. That had no further search, so each value is an upper bound on its reaction's energy in this cell. A lone atom was taken from a modified site. Bonds and moves are net changes, since a like atom can drop into the hole. Only these products were tried.", "from_this_surface": [{"leaves_as": "H₂O(g)", "its_unpaired_electrons_in_r²SCAN+rVV10": 0, "energy_eV": {"r²SCAN+rVV10": 0.97, "RPBE": 0.5, "rev-vdW-DF2": 0.86, "HSE06": 0.72}, "methods_on_the_sign": "they agree", "bonds_cut": {"Sr–O": 2}, "its_ligands": "It had 2 of its 2 ligands already.", "atoms_tried": 12, "largest_move_of_the_rest_Å": 0.24}]}, "the_modified_layer": {"about": "All in r²SCAN+rVV10, as means over each group. For the surface's own atoms, two numbers are the values before and after the modification. Bonds are judged by distance. A back bond joins two of the starting surface's atoms, other than H and terminal groups, and counts as broken once it's 25% longer or another atom has gone into it. ICOHP (more negative for a stronger covalent bond, and not a bond energy) and the bond order ICOBI come from our DFT code's own, still provisional projection, and compare only between bonds of the same elements. Bader's charges are left out where their basins are in doubt. Löwdin's depend on the projection, and show only trends. An H on an anion can lie near enough to Sr to count as bonded to it, here and in the removals, which is only a contact.", "added_atoms": [{"atoms": "1 F, bonded to 2 Sr", "height_over_those_Å": 1.48, "Bader_charge_e": -0.85, "Löwdin_charge_e": -0.75, "F–Sr": {"length_Å": 2.454, "ICOHP_eV": -0.96, "ICOBI": 0.11}}, {"atoms": "1 H, bonded to 1 O", "height_over_those_Å": 0.05, "Bader_charge_e": 0.64, "Löwdin_charge_e": 0.38, "H–O": {"length_Å": 1.008, "ICOHP_eV": -8.65, "ICOBI": 0.67}}], "lowest_and_highest_added_atom_over_the_starting_top_Å": [-1.04, -0.51], "mean_distance_to_the_nearest_like_added_atom_Å": {"F": 11.0, "H": 11.0}, "the_surface's_atoms": [{"atoms": "1 O, bonded to 1 H of the added atoms", "rise_Å": 0.4, "Bader_charge_e": [-1.33, -1.25], "change_of_Löwdin_charge_e": 0.24, "back_bonds_an_atom": {"before": 2.0, "kept": 1.0, "broken": 1.0, "new": {"Sr": 1.0}}, "kept_back_bonds": {"to": "Sr", "length_Å": [2.537, 2.632], "ICOHP_eV": [-1.11, -0.87], "ICOBI": [0.147, 0.094]}}, {"atoms": "2 Sr, bonded to 1 F of the added atoms", "rise_Å": 0.06, "Bader_charge_e": [1.63, 1.65], "change_of_Löwdin_charge_e": 0.01, "back_bonds_an_atom": {"before": 6.0, "kept": 5.5, "broken": 0.5}, "kept_back_bonds": {"to": "O", "length_Å": [2.606, 2.647], "ICOHP_eV": [-0.75, -0.69], "ICOBI": [0.097, 0.087]}}], "broken_back_bonds_in_the_cell": 1}, "levels_eV": {"about": "The edges are the highest filled and lowest empty levels on the mesh, from the vacuum over the top face. The whole slab's are often states of its untreated back, so the upper half's take only levels with a third or more of their weight above about the starting slab's middle, and can jump by 1 eV or more as a level crosses that share. They are a thin slab's, which may be surface states, and aren't the bulk's ionisation energy or electron affinity.", "edges": {"r²SCAN+rVV10": {"before": {"whole_slab": [-4.96, -2.39], "upper_half": [-4.97, -2.39]}, "after": {"whole_slab": [-5.02, -2.46], "upper_half": [-5.02, -2.4]}}, "HSE06": {"before": {"whole_slab": [-5.65, -1.96], "upper_half": [-5.66, -1.96]}, "after": {"whole_slab": [-5.72, -2.03], "upper_half": [-5.72, -1.96]}}}, "rise_of_the_vacuum_level_over_the_held_atoms'_potential": {"r²SCAN+rVV10": 0.08, "RPBE": 0.08, "rev-vdW-DF2": 0.08, "HSE06": 0.08}}, "other_structures": {"others_that_r²SCAN+rVV10_relaxed_to_within_0.01_to_0.2_eV_a_cell": 8, "some_with_other_sites_or_bonds (which needn't be the next lowest)": [{"r²SCAN+rVV10_energy_above_this_one_eV_a_cell": 0.02, "added_atoms": "1 F bonded to 2 Sr; 1 H bonded to 1 O. Broken bonds of the surface's own: 0."}]}, "structure": {"about": "Relaxed in r²SCAN+rVV10, in Cartesian Å, and without its 92 deepest atoms.", "cell": [[11.005, 0.0, 0.0], [0.0, 11.005, 0.0], [0.0, 0.0, 32.0]], "added": ["H 6.60 0.13 14.38", "F 6.72 4.36 13.85"], "others": ["H 7.15 1.46 15.08", "H 7.22 9.19 14.92", "H 1.09 9.83 14.90", "H 1.68 3.88 14.89", "O 6.64 1.13 14.33", "O 6.98 9.54 14.06", "O 1.10 9.81 13.94", "O 1.63 3.91 13.93", "H 0.17 10.82 13.17", "H 8.04 8.50 13.16", "H 2.60 2.92 13.15", "H 5.69 5.33 13.13", "O 8.52 7.97 12.49", "O 5.19 5.83 12.46", "O 10.72 0.33 12.44", "Sr 5.64 2.65 12.43", "O 3.08 2.42 12.43", "Sr 2.73 10.91 12.32", "Sr 0.01 2.84 12.31", "Sr 2.69 5.53 12.30", "Sr 8.27 5.43 12.30", "Sr 5.47 8.34 12.30", "Sr 0.05 8.22 12.29", "O 10.82 5.67 12.28", "Sr 8.22 0.07 12.28", "O 8.50 2.65 12.28", "O 2.93 8.10 12.28", "O 5.24 0.05 12.26"]}, "run_times": ["r²SCAN+rVV10 relaxation of the starting surface in our DFT code, with other functionals' single points, 2 runs (120 atoms): 995 to 2,414 s each on 16 vCPUs (Intel Xeon).", "r²SCAN+rVV10 relaxations of a gas in our DFT code, with other functionals' single points, 2 runs (2 to 3 atoms): 800 to 1,851 s each on 8 vCPUs (AMD EPYC).", "relaxations with the treatment undone, on the learned potential PET-MAD-S (1.6): 87 s on 16 vCPUs (AMD EPYC).", "HSE06 single points in our DFT code, from r²SCAN+rVV10's states, 2 runs (120 to 122 atoms): 66 to 90 s each on one H100.", "basin hopping on the learned potentials PET-MAD-XS and PET-MAD-S (1.6), 3 runs (122 atoms): 898 to 1,542 s each on 16 vCPUs (AMD EPYC, Intel Xeon).", "r²SCAN+rVV10 relaxations of a coverage's candidates in our DFT code, with other functionals' single points (122 atoms): 3,222 s on 16 vCPUs (AMD EPYC).", "relaxations with a learned potential, and not DFT (122 atoms): 2 s on one shared H100.", "r²SCAN+rVV10 relaxations of the surfaces that products leave behind, in our DFT code, with other functionals' single points (119 atoms): 2,035 s on 16 vCPUs (Intel Xeon)."]}